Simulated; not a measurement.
{"formula": "TiNbN2", "space_group": "P4/mmm", "property": "core-level shift in X-ray photoemission", "of": {"line": "Nb 3d", "reference": "niobium, in space group 229"}, "method": {"name": "r²SCAN without spin–orbit coupling, with a core electron lifted to the Fermi level on one atom in a supercell of 64 atoms, and the valence electrons relaxed (ΔSCF). Our own script subtracts the reference crystal's result", "program": "VASP 6.6.1", "known_error": "In our tests on 43 lines of metals it missed the measured shifts by 0.3 eV on average, and Pd's and Pt's in intermetallics were about 0.6 too high."}, "notes": ["A positive shift is a higher binding energy than the reference's. The initial-state part is from the level's depth in the ground state, and the screening part is positive where the hole is screened less well than in the reference. Satellites, vibrations and surfaces are left out.", "The level's depth is from the crystal's own cell, and the screening part from two runs of the supercell with the same settings, with the hole and without. There the hole's atom is a species of its own, and the others may have softer PAW files.", "The reference was calculated at its measured structure."], "caution": "The crystal's structure or ground state is in some doubt; see the notes after the results.", "values": {"binding_energy_from_the_fermi_level_eV": 204.34, "binding_energy_shift_eV": 2.04, "initial_state_part_eV": 2.2, "screening_part_eV": -0.16, "counted_from": "the Fermi level", "reference_counted_from": "the Fermi level"}, "structure": {"cell": {"a": 3.066, "c": 4.324}, "sites": [["Ti", "1a", 0, 0, 0], ["Nb", "1d", 0.5, 0.5, 0.5], ["N", "1b", 0, 0, 0.5], ["N", "1c", 0.5, 0.5, 0]], "relaxed_in": "r²SCAN", "starting_structure": "an ordered model of a disordered alloy, made by putting other elements into a structure from the Materials Project or the Crystallography Open Database and relaxing it with the learned potential PET-OMat"}, "ground_state": {"method": "r²SCAN", "program": "our DFT code", "energy_above_hull_meV_per_atom": 119, "magnetic_order": "none"}, "notes_on_the_results": {"notes": ["The remaining notes are on the crystal's structure and ground state.", "Another structure of this formula, one from the Materials Project in space group R-3m, lies 20 meV per atom below the crystal."]}, "run_times": {"this_property": ["VASP, r²SCAN ground state with its core levels, 2 runs: 19 s (1 atom, 23×23×23 k-mesh) and 66 s (4 atoms, 4,950 k-points) on 16 vCPUs (AMD EPYC).", "VASP, r²SCAN ΔSCF core-level binding energy from a ground state and a core-hole run, 2 runs: 7.2 min (27 atoms, 4×4×4 k-mesh) and 15 min (64 atoms, 32 k-points) on 16 vCPUs.", "Together these used 6.2 vCPU-hours.", "Its runs, timed or not, include those on its reference."]}}